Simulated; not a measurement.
{"formula": "C8H10Cd2N4O10S", "space_group": "P-1", "property": "electric field gradients and quadrupole couplings", "method": {"name": "r²SCAN+rVV10", "program": "dft", "known_error": "In our tests on 74 crystals, 83 quadrupole couplings of various elements lay typically 10% from the measured ones, and within 25% four times in five, though small ones can be far off."}, "notes": ["The gradients are for atoms at rest. Vzz is the tensor's principal value of largest size. A coupling is the size of eQVzz/h, for the isotope's tabulated quadrupole moment Q (Stone, IAEA, INDC(NDS)-0833, 2021). A site's number counts its element's sites in the structure's order.", "Our tests had no ²H, and no ¹⁴N in a molecule. Where water or a CH₃, NH₃ or NH₄ group turns, a measured coupling is an average, and can be far smaller.", "The remaining notes are on the crystal's structure and ground state.", "The gap in r²SCAN+rVV10 is typically 20 to 30% too narrow, by our tests."], "caution": "Some of these results are doubtful; see the notes after them.", "values": {"sites": {"Cd1": {"Vzz_1e21_V_per_m2": -8.53, "asymmetry": 0.57}, "Cd2": {"Vzz_1e21_V_per_m2": -7.97, "asymmetry": 0.43}, "C1": {"Vzz_1e21_V_per_m2": -1.36, "asymmetry": 0.41}, "C2": {"Vzz_1e21_V_per_m2": -1.99, "asymmetry": 0.09}, "C3": {"Vzz_1e21_V_per_m2": -2.21, "asymmetry": 0.12}, "C4": {"Vzz_1e21_V_per_m2": -2.44, "asymmetry": 0.08}, "C5": {"Vzz_1e21_V_per_m2": 3.47, "asymmetry": 0.44}, "C6": {"Vzz_1e21_V_per_m2": 3.45, "asymmetry": 0.46}, "C7": {"Vzz_1e21_V_per_m2": -1.33, "asymmetry": 0.51}, "C8": {"Vzz_1e21_V_per_m2": -2.57, "asymmetry": 0.04}, "O1": {"Vzz_1e21_V_per_m2": 13.5, "asymmetry": 0.16, "isotope": "17O", "quadrupole_coupling_size_MHz": 8.34, "highest_NQR_line_MHz": 2.49}, "O2": {"Vzz_1e21_V_per_m2": 10.8, "asymmetry": 0.65, "isotope": "17O", "quadrupole_coupling_size_MHz": 6.68, "highest_NQR_line_MHz": 1.87}, "O3": {"Vzz_1e21_V_per_m2": 13.4, "asymmetry": 0.26, "isotope": "17O", "quadrupole_coupling_size_MHz": 8.31, "highest_NQR_line_MHz": 2.46}, "O4": {"Vzz_1e21_V_per_m2": 13.4, "asymmetry": 0.25, "isotope": "17O", "quadrupole_coupling_size_MHz": 8.31, "highest_NQR_line_MHz": 2.46}, "O5": {"Vzz_1e21_V_per_m2": -12.6, "asymmetry": 0.68, "isotope": "17O", "quadrupole_coupling_size_MHz": 7.81, "highest_NQR_line_MHz": 2.18}, "O6": {"Vzz_1e21_V_per_m2": -11.6, "asymmetry": 0.85, "isotope": "17O", "quadrupole_coupling_size_MHz": 7.18, "highest_NQR_line_MHz": 1.95}, "O7": {"Vzz_1e21_V_per_m2": 13.5, "asymmetry": 0.16, "isotope": "17O", "quadrupole_coupling_size_MHz": 8.38, "highest_NQR_line_MHz": 2.5}, "O8": {"Vzz_1e21_V_per_m2": -12.7, "asymmetry": 0.66, "isotope": "17O", "quadrupole_coupling_size_MHz": 7.89, "highest_NQR_line_MHz": 2.21}, "O9": {"Vzz_1e21_V_per_m2": 10.9, "asymmetry": 0.77, "isotope": "17O", "quadrupole_coupling_size_MHz": 6.72, "highest_NQR_line_MHz": 1.85}, "O10": {"Vzz_1e21_V_per_m2": -11.7, "asymmetry": 0.87, "isotope": "17O", "quadrupole_coupling_size_MHz": 7.27, "highest_NQR_line_MHz": 1.96}, "N1": {"Vzz_1e21_V_per_m2": -3.15, "asymmetry": 0.88, "Vzz_axis": "at 88° to the line to its nearest atom, an H", "isotope": "14N", "quadrupole_coupling_size_MHz": 1.56, "highest_NQR_line_MHz": 1.51}, "N2": {"Vzz_1e21_V_per_m2": -5.69, "asymmetry": 0.32, "Vzz_axis": "at 51° to its shortest bond (to C)", "isotope": "14N", "quadrupole_coupling_size_MHz": 2.81, "highest_NQR_line_MHz": 2.33}, "N3": {"Vzz_1e21_V_per_m2": -5.72, "asymmetry": 0.3, "Vzz_axis": "at 51° to its shortest bond (to C)", "isotope": "14N", "quadrupole_coupling_size_MHz": 2.83, "highest_NQR_line_MHz": 2.33}, "N4": {"Vzz_1e21_V_per_m2": -3.21, "asymmetry": 0.86, "Vzz_axis": "at 90° to the line to its nearest atom, an H", "isotope": "14N", "quadrupole_coupling_size_MHz": 1.58, "highest_NQR_line_MHz": 1.53}, "H1": {"Vzz_1e21_V_per_m2": 2.72, "asymmetry": 0.15, "isotope": "2H", "quadrupole_coupling_size_MHz": 0.188, "highest_NQR_line_MHz": 0.148}, "H2": {"Vzz_1e21_V_per_m2": 2.96, "asymmetry": 0.09, "isotope": "2H", "quadrupole_coupling_size_MHz": 0.204, "highest_NQR_line_MHz": 0.158}, "H3": {"Vzz_1e21_V_per_m2": 3.24, "asymmetry": 0.12, "isotope": "2H", "quadrupole_coupling_size_MHz": 0.224, "highest_NQR_line_MHz": 0.175}, "H4": {"Vzz_1e21_V_per_m2": 2.69, "asymmetry": 0.16, "isotope": "2H", "quadrupole_coupling_size_MHz": 0.186, "highest_NQR_line_MHz": 0.147}, "H5": {"Vzz_1e21_V_per_m2": 2.89, "asymmetry": 0.08, "isotope": "2H", "quadrupole_coupling_size_MHz": 0.2, "highest_NQR_line_MHz": 0.154}, "H6": {"Vzz_1e21_V_per_m2": 2.97, "asymmetry": 0.08, "isotope": "2H", "quadrupole_coupling_size_MHz": 0.205, "highest_NQR_line_MHz": 0.158}, "H7": {"Vzz_1e21_V_per_m2": 3.3, "asymmetry": 0.11, "isotope": "2H", "quadrupole_coupling_size_MHz": 0.228, "highest_NQR_line_MHz": 0.178}, "H8": {"Vzz_1e21_V_per_m2": 3.28, "asymmetry": 0.12, "isotope": "2H", "quadrupole_coupling_size_MHz": 0.226, "highest_NQR_line_MHz": 0.177}, "H9": {"Vzz_1e21_V_per_m2": 2.99, "asymmetry": 0.07, "isotope": "2H", "quadrupole_coupling_size_MHz": 0.207, "highest_NQR_line_MHz": 0.159}, "H10": {"Vzz_1e21_V_per_m2": 3.3, "asymmetry": 0.12, "isotope": "2H", "quadrupole_coupling_size_MHz": 0.228, "highest_NQR_line_MHz": 0.178}, "S": {"Vzz_1e21_V_per_m2": -0.66, "asymmetry": 0.49, "isotope": "33S", "quadrupole_coupling_size_MHz": 1.1, "highest_NQR_line_MHz": 0.573}}}, "structure": {"cell": {"a": 6.296, "b": 7.497, "c": 17.023, "alpha": 86.6, "beta": 89.14, "gamma": 66.17}, "sites": [["Cd", "2i", 0.1579, -0.0282, 0.1913], ["Cd", "2i", 0.3118, 0.1079, 0.6773], ["C", "2i", 0.0857, 0.787, 0.4436], ["C", "2i", 0.1164, 0.2157, 0.0161], ["C", "2i", 0.1896, 0.2396, 0.4862], ["C", "2i", 0.1833, 0.6968, 0.5147], ["C", "2i", 0.1928, 0.8353, 0.3726], ["C", "2i", 0.3916, 0.9606, 0.8563], ["C", "2i", 0.435, 0.1388, 0.0813], ["C", "2i", 0.4461, 0.2512, 0.016], ["O", "2i", 0.0426, 0.458, 0.8347], ["O", "2i", 0.0636, 0.8906, 0.3109], ["O", "2i", 0.1026, 0.2536, 0.2552], ["O", "2i", 0.1059, 0.4362, 0.6936], ["O", "2i", 0.1989, 0.9509, 0.8617], ["O", "2i", 0.3041, 0.6621, 0.1468], ["O", "2i", 0.3103, 0.5787, 0.7726], ["O", "2i", 0.398, 0.8181, 0.3768], ["O", "2i", 0.4523, 0.0537, 0.8009], ["O", "2i", 0.5022, 0.7702, 0.6725], ["N", "2i", 0.0069, 0.6813, 0.5578], ["N", "2i", 0.1474, 0.1746, 0.5556], ["N", "2i", 0.2271, 0.1192, 0.0803], ["N", "2i", 0.2436, 0.2983, 0.9758], ["H", "2i", 0.0272, 0.605, 0.6115], ["H", "2i", 0.0505, 0.7728, 1.0039], ["H", "2i", 0.1904, 0.6041, 0.1569], ["H", "2i", 0.195, 0.3729, 0.9217], ["H", "2i", 0.3556, 0.2312, 0.4652], ["H", "2i", 0.3578, 0.6432, 0.5377], ["H", "2i", 0.3508, 0.2562, 0.3], ["H", "2i", 0.4481, 0.575, 0.1744], ["H", "2i", 0.4221, 0.7028, 0.0061], ["H", "2i", 0.4248, 0.7023, 0.7054], ["S", "2i", 0.0921, 0.5533, 0.7627]], "relaxed_in": "r²SCAN+rVV10", "starting_structure": "a measured one from the Crystallography Open Database"}, "ground_state": {"method": "r²SCAN+rVV10", "program": "dft", "energy_above_hull_meV_per_atom": 131, "magnetic_order": "none"}, "notes_on_the_results": {"notes": ["By Löwdin's projections, N2's p orbital along the axis of Vzz holds 1.56 electrons, and the two across it 1.22 each on average; N3's p orbital along the axis of Vzz holds 1.56 electrons, and the two across it 1.22 each on average; N4's p orbital along the axis of Vzz holds 1.46 electrons, and the two across it 1.26 each on average. These counts move charge from anions to cations, so they compare only between sites with like neighbours, and to about 0.03 electron. In our tests such counts followed large changes of a gradient, but not always those of about 10%.", "Where the asymmetry is near 1, Vzz's sign and axis say little."]}, "run_times": {"this_property": ["r²SCAN+rVV10 single point with electric field gradients (70 atoms, 60 k-points): 46 s on 16 vCPUs (AMD EPYC).", "r²SCAN+rVV10 single point (70 atoms, 60 k-points): 67 s on 16 vCPUs (AMD EPYC).", "Together these used 30 vCPU-minutes."]}}